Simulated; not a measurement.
{"formula": "SrCaMnS3", "space_group": "Pnma", "property": "magnetic ordering temperature, exchange couplings and magnons", "method": {"name": "r²SCAN linear response, with a classical Monte Carlo", "program": "The DFT code and UppASD 6.0.2"}, "notes": ["The spins are turned slightly, with all the electrons free to relax, and the energy is mapped on E = −Σ J e·e over pairs of unit vectors, so a positive J favours parallel spins.", "The Curie–Weiss temperature is much rougher than an ordering temperature, and can have the wrong sign where couplings compete.", "A coupling's neighbours are the number of such pairs that an atom of its first site has, on average.", "With the same couplings, quantum spins S would have mean-field and Curie–Weiss temperatures (S + 1)/S times as large as these classical ones.", "An element's sites are numbered as they come in the structure.", "The remaining notes are on the crystal's structure and ground state.", "r²SCAN can choose the wrong magnetic order, or give one to a crystal that really has none."], "caution": "Some of these results are doubtful; see the notes after them.", "structure": {"cell": {"a": 8.343, "b": 3.991, "c": 16.493}, "sites": [["Sr", "4c", 0.2309, 0.25, 0.0409], ["Ca", "4c", 0.0807, 0.25, 0.7801], ["Mn", "4c", 0.1196, 0.25, 0.3663], ["S", "4c", 0.0205, 0.25, 0.6002], ["S", "4c", 0.1799, 0.25, 0.2264], ["S", "4c", 0.3796, 0.25, 0.4211]], "relaxed_in": "r²SCAN", "starting_structure": "a calculated one from the Open Quantum Materials Database"}, "values": {"neel_temperature_K": 53, "mean_field_temperature_K": 286, "curie_weiss_temperature_K": -339, "model_keeps_the_order": true, "magnon_bandwidth_meV": 33, "mean_spins_with_what_they_induce_μB": {"Mn": 4.9}, "chief_couplings": [{"pair": "Mn–Mn", "distance_Å": 3.99, "neighbours": 2, "spins": "opposed", "J_meV": -35.3}, {"pair": "Mn–Mn", "distance_Å": 5.24, "neighbours": 2, "spins": "half opposed", "J_meV": -3.7}, {"pair": "Mn–Mn", "distance_Å": 6.93, "neighbours": 4, "spins": "opposed", "J_meV": -1.0}, {"pair": "Mn–Mn", "distance_Å": 7.98, "neighbours": 2, "spins": "half opposed", "J_meV": -1.4}, {"pair": "Mn–Mn", "distance_Å": 7.98, "neighbours": 2, "spins": "parallel", "J_meV": 0.2}]}, "ground_state": {"method": "r²SCAN", "program": "dft", "energy_above_hull_meV_per_atom": 63, "magnetic_order": "antiferromagnetic"}, "notes_on_the_results": {"notes": ["In this calculation it is an insulator. The moments on S2 (0.13 μB) and S3 (0.13 μB) count as induced, and not as spins. Induced moments are by Hirshfeld's partitioning.", "All of one atom's couplings add up to: Mn +73.9 meV. In such a sum each counts as positive where it favours this order. The model fades them out between 7 and 14 Å, and each sum is of the faded ones, though the chief couplings are given whole. In the model, parallel spins lie 81 meV per spin above this order, with the structure held.", "This order isn't quite stable in the model, but cooling it in UppASD finds nothing that is lower by a thousandth of its energy.", "In one direction its order has next to no stiffness, since its layers or chains are hardly coupled or since couplings cancel, and a lone layer or chain of such spins never quite orders. So the Monte Carlo's figure is only an estimate: the temperature at which the order spreads across the finite sample that was simulated, or across one of its layers. Whether and where the real crystal orders would depend on its anisotropy and on quantum fluctuations, which are left out.", "The magnons are from linear spin-wave theory without anisotropy, and the long waves depend too much on distant couplings to be settled.", "The response is on a k-mesh of 16 points, with a smearing of 0.05 eV.", "For Cr, Mn, Fe and Ni, r²SCAN's couplings are usually too strong (judging by Alaei et al., arXiv:2504.15764). Classical spins order too low, which partly hides that in the temperature.", "The remaining notes are on the crystal's structure and ground state.", "Without a U, the gap in r²SCAN of a compound with moments on an open d shell can be several times too narrow."]}, "run_times": {"this_property": ["r²SCAN single point (48 atoms, 16 k-points, spin-polarised, light settings): 16 s on 16 vCPUs (AMD EPYC).", "r²SCAN single point with exchange couplings (48 atoms, 16 k-points, spin-polarised): 39 min on 16 vCPUs (Intel Xeon).", "UppASD, classical Heisenberg Monte Carlo temperature scan with the model's ground state and spin waves (8 spins and 352 couplings per cell, supercells of some thousands of spins): 1.9 min on 2 vCPUs (AMD EPYC).", "UppASD, classical Heisenberg Monte Carlo temperature scan with the model's ground state and spin waves, repeated with runs 16 times as long (8 spins and 352 couplings per cell, supercells of some thousands of spins): 11 min on 4 vCPUs (AMD EPYC).", "Together these used 11 vCPU-hours."]}}